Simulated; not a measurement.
{"material": "Si₀.₃₄₃₇₅Ge₀.₆₅₆₂₅/Si on Ge(001)", "family": "junctions of silicon, germanium and tin", "design": {"substrate": "Ge", "face": "001", "first": "Si0.34375Ge0.65625", "second": "Si"}, "junction": "Si₀.₃₄₃₇₅Ge₀.₆₅₆₂₅/Si on Ge(001)", "substrate": "Ge", "face": "001", "method": "VASP. Each layer is strained to the substrate's lattice and relaxed in r²SCAN+rVV10. Its band edges are HSE06's, plus the shift that spin–orbit coupling gives the valence edge in r²SCAN. A superlattice of the two, relaxed in r²SCAN, lines them up. An alloy's conduction edge is the centre of its lowest unfolded valley. Its valence edge comes from the centre of its cell's three top levels, split again by the standard three-band formula, with its parents' calculated splitting under this strain and the cell's own strength of spin–orbit coupling.", "check_against_measurements": {"summary": "Against 19 measured junctions on (001), the barrier for holes missed by 0.10 eV on average, which passed narrowly. Most were measured by only one laboratory each, 17 have pure silicon as one side, and only three differ in tin, by up to 10%. The four barriers for electrons all join silicon to alloys with at most 35% germanium, so those in germanium-rich or tin alloys are unchecked, as are junctions of germanium with its tin alloys, the (110) face and the gaps.", "properties": {"barrier for holes": {"bar": "met", "least_change_taken_as_resolved": "0.2 eV"}, "barrier for electrons": {"bar": "missed, with only four measured junctions against the six needed, though those were 0.05 eV off on average", "least_change_taken_as_resolved": "0.2 eV"}}}, "limits": "The atoms are at rest and the interfaces abrupt. Each layer is taken as coherent and uniform, whether or not it could be grown so. This method's gaps are mostly too small, by up to about 0.3 eV in cubic III–V compounds, 0.5 in cubic II–VI ones and 0.9 in ZnO, so it can close a narrow gap that is really open. Against the centre of the top levels in cells of 256 atoms, in r²SCAN without spin–orbit coupling, an alloy's valence edge was mostly within 0.04 eV, but up to 0.12 too low in alloys of very unlike anions, whose highest, partly localised level lay up to 0.18 above it. The small cell also mixes the valleys, so the conduction edge can lie 0.3 eV above the cell's lowest level, and is then uncertain by about 0.1.", "definition": "A barrier is the step in energy that a carrier meets in passing from the first layer into the second, as the mean of the superlattice's two interfaces. For electrons it is the second layer's conduction edge less the first's, and for holes the first layer's valence edge less the second's.", "barriers_eV": {"HSE06": {"electrons": -0.589, "holes": 0.287}, "HSE06 with spin–orbit coupling": {"electrons": -0.589, "holes": 0.321}}, "alignment_as_calculated": "of type II, with electrons in the second layer and holes in the first, whose edges lie 0.15 eV apart (within the method's error of touching)", "first_layer": {"material": "Si0.34375Ge0.65625", "cell": "one special quasirandom structure of 32 atoms", "unstrained_a_by_Vegards_law_A": 5.575, "mean_strain_in_plane_percent": 1.35, "strain_along_growth_axis_percent": -1.18, "mean_tensile_stress_in_plane_GPa": 2.2, "mean_bond_lengths_A": {"Ge–Ge": 2.452, "Si–Ge": 2.415, "Si–Si": 2.376}, "band_gap_eV": {"HSE06": 0.772, "HSE06 with spin–orbit coupling": 0.737}, "HSE06_valleys_above_conduction_edge_eV": {"Δ": [0.27, 0.26, 0.0], "X": [0.38, 0.38, 0.14], "L": [0.29, 0.27, 0.27, 0.29], "Γ": [0.93]}, "splitting_of_top_two_valence_bands_from_its_parents_under_this_strain_eV": 0.14, "small_cells_own_highest_level_above_the_valence_edge_eV": -0.0, "structure_before_relaxing": {"cell_A": [[7.99, 0.0, 0.0], [0.0, 7.99, 0.0], [0.0, 0.0, 11.011]], "symbols": ["Ge", "Ge", "Ge", "Si", "Si", "Ge", "Ge", "Ge", "Ge", "Ge", "Si", "Ge", "Si", "Si", "Si", "Ge", "Ge", "Ge", "Ge", "Ge", "Si", "Si", "Ge", "Ge", "Ge", "Si", "Si", "Ge", "Ge", "Ge", "Si", "Ge"], "positions_A": [[0.0, 0.0, 0.688], [1.998, 0.0, 2.065], [1.998, 1.998, 3.441], [0.0, 1.998, 4.817], [0.0, 0.0, 6.194], [1.998, 0.0, 7.57], [1.998, 1.998, 8.946], [0.0, 1.998, 10.323], [0.0, 3.995, 0.688], [1.998, 3.995, 2.065], [1.998, 5.993, 3.441], [0.0, 5.993, 4.817], [0.0, 3.995, 6.194], [1.998, 3.995, 7.57], [1.998, 5.993, 8.946], [0.0, 5.993, 10.323], [3.995, 0.0, 0.688], [5.993, 0.0, 2.065], [5.993, 1.998, 3.441], [3.995, 1.998, 4.817], [3.995, 0.0, 6.194], [5.993, 0.0, 7.57], [5.993, 1.998, 8.946], [3.995, 1.998, 10.323], [3.995, 3.995, 0.688], [5.993, 3.995, 2.065], [5.993, 5.993, 3.441], [3.995, 5.993, 4.817], [3.995, 3.995, 6.194], [5.993, 3.995, 7.57], [5.993, 5.993, 8.946], [3.995, 5.993, 10.323]]}, "structure_after_relaxing": {"cell_A": [[7.99, 0.0, 0.0], [0.0, 7.99, 0.0], [0.0, 0.0, 11.018]], "symbols": ["Ge", "Ge", "Ge", "Si", "Si", "Ge", "Ge", "Ge", "Ge", "Ge", "Si", "Ge", "Si", "Si", "Si", "Ge", "Ge", "Ge", "Ge", "Ge", "Si", "Si", "Ge", "Ge", "Ge", "Si", "Si", "Ge", "Ge", "Ge", "Si", "Ge"], "positions_A": [[0.004, -0.017, 0.681], [1.989, -0.03, 2.094], [1.968, 1.989, 3.489], [-0.003, 2.0, 4.881], [-0.028, 0.01, 6.192], [1.994, -0.026, 7.542], [1.993, 2.025, 8.922], [-0.005, 1.999, 10.332], [-0.031, 4.015, 0.706], [1.994, 4.023, 2.1], [1.993, 5.999, 3.468], [-0.003, 5.989, 4.826], [0.025, 3.984, 6.198], [1.967, 4.021, 7.563], [1.989, 5.968, 8.911], [-0.005, 5.992, 10.27], [3.991, -0.014, 0.687], [6.001, -0.028, 2.093], [6.024, 2.025, 3.468], [4.0, 1.974, 4.861], [4.024, -0.016, 6.212], [5.997, -0.027, 7.54], [5.996, 1.967, 8.914], [3.999, 2.003, 10.327], [4.026, 4.01, 0.712], [5.997, 4.023, 2.1], [5.998, 5.968, 3.447], [4.0, 6.016, 4.803], [3.968, 4.011, 6.219], [6.023, 4.021, 7.562], [6.0, 6.02, 8.905], [3.999, 5.988, 10.265]]}}, "second_layer": {"material": "Si", "cell": "four atoms", "unstrained_a_by_Vegards_law_A": 5.432, "mean_strain_in_plane_percent": 4.01, "strain_along_growth_axis_percent": -3.08, "mean_tensile_stress_in_plane_GPa": 6.6, "mean_bond_lengths_A": {"Si–Si": 2.392}, "band_gap_eV": {"HSE06": 0.469, "HSE06 with spin–orbit coupling": 0.469}, "HSE06_valleys_above_conduction_edge_eV": {"Δ": [0.65, 0.65, -0.0], "X": [0.78, 0.78, 0.22], "L": [1.11, 1.11, 1.11, 1.11], "Γ": [2.34]}, "r2SCAN_splitting_of_top_two_valence_bands_eV": 0.465, "structure_before_relaxing": {"cell_A": [[3.995, 0.0, 0.0], [0.0, 3.995, 0.0], [0.0, 0.0, 5.235]], "symbols": ["Si", "Si", "Si", "Si"], "positions_A": [[0.0, 0.0, 0.654], [1.998, 0.0, 1.963], [1.998, 1.998, 3.272], [0.0, 1.998, 4.58]]}, "structure_after_relaxing": {"cell_A": [[3.995, 0.0, 0.0], [0.0, 3.995, 0.0], [0.0, 0.0, 5.265]], "symbols": ["Si", "Si", "Si", "Si"], "positions_A": [[-0.0, 0.0, 0.658], [1.998, -0.0, 1.974], [1.998, 1.998, 3.29], [0.0, 1.998, 4.607]]}}, "superlattice_before_relaxing": {"cell_A": [[7.99, 0.0, 0.0], [0.0, 7.99, 0.0], [0.0, 0.0, 32.321]], "symbols": ["Ge", "Ge", "Ge", "Si", "Si", "Ge", "Ge", "Ge", "Ge", "Ge", "Si", "Ge", "Si", "Si", "Si", "Ge", "Ge", "Ge", "Ge", "Ge", "Si", "Si", "Ge", "Ge", "Ge", "Si", "Si", "Ge", "Ge", "Ge", "Si", "Ge", "Ge", "Ge", "Ge", "Si", "Ge", "Ge", "Si", "Ge", "Ge", "Ge", "Ge", "Ge", "Ge", "Si", "Si", "Ge", "Si", "Si", "Si", "Si", "Si", "Si", "Si", "Si", "Si", "Si", "Si", "Si", "Si", "Si", "Si", "Si", "Si", "Si", "Si", "Si", "Si", "Si", "Si", "Si", "Si", "Si", "Si", "Si", "Si", "Si", "Si", "Si", "Si", "Si", "Si", "Si", "Si", "Si", "Si", "Si", "Si", "Si", "Si", "Si", "Si", "Si", "Si", "Si"], "positions_A": [[0.004, 7.973, 0.681], [1.989, 7.961, 2.094], [1.968, 1.989, 3.489], [7.987, 2.0, 4.881], [7.962, 0.01, 6.192], [1.994, 7.964, 7.542], [1.993, 2.025, 8.922], [7.985, 1.999, 10.332], [7.959, 4.015, 0.706], [1.994, 4.023, 2.1], [1.993, 5.999, 3.468], [7.987, 5.989, 4.826], [0.025, 3.984, 6.198], [1.967, 4.021, 7.563], [1.989, 5.968, 8.911], [7.986, 5.992, 10.27], [3.991, 7.977, 0.687], [6.001, 7.962, 2.093], [6.024, 2.025, 3.468], [4.0, 1.974, 4.861], [4.024, 7.974, 6.212], [5.997, 7.963, 7.54], [5.996, 1.967, 8.914], [3.999, 2.003, 10.327], [4.026, 4.01, 0.712], [5.997, 4.023, 2.1], [5.998, 5.968, 3.447], [4.0, 6.016, 4.803], [3.968, 4.011, 6.219], [6.023, 4.021, 7.562], [6.0, 6.02, 8.905], [3.999, 5.988, 10.265], [0.004, 7.973, 11.699], [1.989, 7.961, 13.112], [1.968, 1.989, 14.507], [7.987, 2.0, 15.899], [7.959, 4.015, 11.724], [1.994, 4.023, 13.119], [1.993, 5.999, 14.486], [7.987, 5.989, 15.844], [3.991, 7.977, 11.705], [6.001, 7.962, 13.111], [6.024, 2.025, 14.486], [4.0, 1.974, 15.879], [4.026, 4.01, 11.73], [5.997, 4.023, 13.118], [5.998, 5.968, 14.465], [4.0, 6.016, 15.821], [7.99, 7.99, 17.185], [1.998, 7.99, 18.501], [1.998, 1.998, 19.817], [7.99, 1.998, 21.134], [7.99, 7.99, 22.45], [1.998, 7.99, 23.766], [1.998, 1.998, 25.082], [7.99, 1.998, 26.398], [7.99, 7.99, 27.714], [1.998, 7.99, 29.031], [1.998, 1.998, 30.347], [7.99, 1.998, 31.663], [7.99, 3.995, 17.185], [1.998, 3.995, 18.501], [1.998, 5.993, 19.817], [7.99, 5.993, 21.134], [7.99, 3.995, 22.45], [1.998, 3.995, 23.766], [1.998, 5.993, 25.082], [7.99, 5.993, 26.398], [7.99, 3.995, 27.714], [1.998, 3.995, 29.031], [1.998, 5.993, 30.347], [7.99, 5.993, 31.663], [3.995, 7.99, 17.185], [5.993, 7.99, 18.501], [5.993, 1.998, 19.817], [3.995, 1.998, 21.134], [3.995, 7.99, 22.45], [5.993, 7.99, 23.766], [5.993, 1.998, 25.082], [3.995, 1.998, 26.398], [3.995, 7.99, 27.714], [5.993, 7.99, 29.031], [5.993, 1.998, 30.347], [3.995, 1.998, 31.663], [3.995, 3.995, 17.185], [5.993, 3.995, 18.501], [5.993, 5.993, 19.817], [3.995, 5.993, 21.134], [3.995, 3.995, 22.45], [5.993, 3.995, 23.766], [5.993, 5.993, 25.082], [3.995, 5.993, 26.398], [3.995, 3.995, 27.714], [5.993, 3.995, 29.031], [5.993, 5.993, 30.347], [3.995, 5.993, 31.663]]}, "superlattice_after_relaxing": {"cell_A": [[7.99, 0.0, 0.0], [0.0, 7.99, 0.0], [0.0, 0.0, 32.321]], "symbols": ["Ge", "Ge", "Ge", "Si", "Si", "Ge", "Ge", "Ge", "Ge", "Ge", "Si", "Ge", "Si", "Si", "Si", "Ge", "Ge", "Ge", "Ge", "Ge", "Si", "Si", "Ge", "Ge", "Ge", "Si", "Si", "Ge", "Ge", "Ge", "Si", "Ge", "Ge", "Ge", "Ge", "Si", "Ge", "Ge", "Si", "Ge", "Ge", "Ge", "Ge", "Ge", "Ge", "Si", "Si", "Ge", "Si", "Si", "Si", "Si", "Si", "Si", "Si", "Si", "Si", "Si", "Si", "Si", "Si", "Si", "Si", "Si", "Si", "Si", "Si", "Si", "Si", "Si", "Si", "Si", "Si", "Si", "Si", "Si", "Si", "Si", "Si", "Si", "Si", "Si", "Si", "Si", "Si", "Si", "Si", "Si", "Si", "Si", "Si", "Si", "Si", "Si", "Si", "Si"], "positions_A": [[-0.003, 7.984, 0.658], [1.985, 7.969, 2.082], [1.966, 1.985, 3.494], [7.987, 2.0, 4.884], [7.961, 0.008, 6.187], [1.993, 7.963, 7.535], [1.992, 2.026, 8.915], [7.985, 1.997, 10.33], [7.965, 4.004, 0.698], [1.993, 4.016, 2.106], [1.992, 6.003, 3.456], [7.988, 5.989, 4.817], [0.025, 3.987, 6.193], [1.966, 4.024, 7.558], [1.988, 5.968, 8.905], [7.986, 5.996, 10.265], [3.999, 7.99, 0.683], [6.006, 7.97, 2.094], [6.027, 2.027, 3.472], [4.001, 1.973, 4.86], [4.025, 7.972, 6.207], [5.997, 7.962, 7.534], [5.996, 1.965, 8.908], [3.998, 2.003, 10.321], [4.022, 3.997, 0.711], [5.999, 4.016, 2.095], [6.0, 5.966, 3.435], [4.0, 6.018, 4.792], [3.968, 4.014, 6.213], [6.024, 4.023, 7.558], [6.001, 6.023, 8.899], [3.998, 5.989, 10.255], [0.007, 7.971, 11.705], [1.996, 7.958, 13.122], [1.972, 2.002, 14.5], [7.984, 2.002, 15.875], [7.956, 4.017, 11.717], [1.994, 4.026, 13.105], [1.998, 5.987, 14.49], [7.985, 5.986, 15.838], [3.987, 7.975, 11.699], [5.994, 7.959, 13.107], [6.018, 2.025, 14.474], [4.001, 2.003, 15.881], [4.028, 4.013, 11.721], [5.995, 4.027, 13.113], [5.992, 5.967, 14.466], [4.0, 5.986, 15.842], [7.984, 8.008, 17.19], [1.993, 7.99, 18.507], [1.997, 1.995, 19.829], [7.991, 1.996, 21.146], [7.991, 7.99, 22.461], [1.998, 7.99, 23.772], [1.998, 1.997, 25.084], [7.992, 1.997, 26.398], [7.993, 7.991, 27.717], [1.999, 7.992, 29.037], [2.0, 2.005, 30.35], [7.986, 2.007, 31.65], [7.989, 3.975, 17.202], [1.993, 3.994, 18.52], [1.992, 5.995, 19.828], [7.991, 5.993, 21.15], [7.991, 3.994, 22.46], [1.998, 3.995, 23.772], [1.998, 5.993, 25.086], [7.992, 5.994, 26.401], [7.991, 3.994, 27.712], [2.0, 3.994, 29.024], [2.002, 5.986, 30.342], [7.986, 5.985, 31.633], [4.001, 7.982, 17.214], [5.997, 7.989, 18.518], [5.993, 1.996, 19.833], [3.994, 1.996, 21.145], [3.995, 7.989, 22.457], [5.992, 7.99, 23.772], [5.993, 1.996, 25.085], [3.994, 1.996, 26.397], [3.993, 7.992, 27.715], [5.992, 7.992, 29.025], [5.992, 2.0, 30.34], [4.001, 2.004, 31.658], [3.996, 4.001, 17.226], [5.997, 3.994, 18.522], [5.999, 5.993, 19.833], [3.994, 5.993, 21.139], [3.995, 3.996, 22.456], [5.992, 3.995, 23.772], [5.993, 5.993, 25.087], [3.994, 5.994, 26.4], [3.995, 3.993, 27.708], [5.991, 3.994, 29.02], [5.989, 5.99, 30.331], [4.001, 5.988, 31.652]]}, "run_times": ["r²SCAN+rVV10 relaxation of a strained layer in VASP, 2 runs (4 to 32 atoms): 81 to 1,752 s each on 16 vCPUs (AMD EPYC).", "r²SCAN and HSE06 levels of a strained layer in VASP, 2 runs (4 to 32 atoms): 28 to 2,561 s each on 16 vCPUs (AMD EPYC, Intel Xeon).", "r²SCAN levels of a strained layer, without and with spin–orbit coupling, in VASP, 2 runs (4 to 32 atoms): 25 to 534 s each on 16 vCPUs (AMD EPYC).", "r²SCAN relaxation of the superlattice in VASP (96 atoms): 653 s on 60 vCPUs (AMD EPYC)."]}